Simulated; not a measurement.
{"material": "amorphous SiO₂/largely crystalline HfO₂ with an oxide layer of 50% Ca and 50% V", "family": "dipole layers between amorphous silica and largely crystalline hafnia", "design": {"dopant": "V", "codopant": "Ca", "share": 50}, "added_cations_1e14_per_cm2": {"Ca": 3.63, "V": 3.63}, "method": "Learned potentials made this structure. NEP89 quenched the two films, and PET-MAD relaxed them, and then, with every mass set to 25 u, melted the middle of the stack at 5000 K, held it at 3200 K for 4.5 ps, cooled it to 1400 K in 9 ps and then to 100 K, and relaxed it. r²SCAN at 500 eV (PAW, Γ point, dipole correction) then relaxed it for up to 12 steps, towards 0.12 eV/Å. Atoms tagged 0 stayed where the potentials put them, and those tagged 2 moved as one body. The undoped stacks' and crystalline oxides' values were calculated beforehand in the DFT code, with the same PAW files. A threshold shift is the vacuum step of a blank, which is the same stack with a layer of HfO₂, less this stack's.", "check_against_measurements": "This method missed its check: for six elements, differences between mean shifts were 0.32 V off, where 0.25 was allowed and predicting no change gives 0.44. That supports a large change's direction, and not its size. The other quantities are unchecked. No measured shift was compared for Ca. No measured shift was compared for V.", "limits": "There is no silicon channel, gate metal or fixed charge, and the layer was put at the interface by hand. The potentials have no explicit long-range electrostatics. PET-MAD's energies favour large dipoles more than r²SCAN's do, so it probably exaggerates differences between layers. The slab's free faces can set its gap. The melt's height is fixed by an assumed volume for each oxide, which the added thickness mostly repeats.", "note": "This is one small glass. Its step scatters from glass to glass by 0.6 to 1.2 V, depending on the layer, so only the mean of many is a prediction. A state's shares are as the DFT code divides it among the atoms, and another division would give other shares.", "zero_of_the_shifts": "The blank only adds HfO₂ to HfO₂, which should shift nothing, yet its vacuum step lies 0.26 ± 0.05 V from that of the stack with no layer, for an unknown cause. So the zero of these shifts is unsure by about that much, and those from the blank were mostly more negative than the measured ones.", "threshold_shift_of_all_cells_V": {"mean": -0.454, "standard_error": 0.074, "cells": 126, "mean_from_the_stack_with_no_layer": -0.197}, "r2SCAN": {"vacuum_step_hafnia_less_silica_eV": -1.101, "slab_gap_eV": 2.638, "highest_filled_state_shares": {"Si": 0.04, "O": 0.94, "Hf": 0.0, "Ca": 0.02, "V": 0.0}, "lowest_empty_state_shares": {"Si": 0.0, "O": 0.28, "Hf": 0.02, "Ca": 0.01, "V": 0.7}, "threshold_shift_V": 0.139, "largest_force_left_eV_per_angstrom": 0.114, "dopants": {"Ca": {"effective_coordination_number": 4.15, "oxygen_bond_angstrom": 2.288, "share_of_its_oxygens_on_Si": 0.38, "share_of_its_oxygens_on_Hf": 0.31}, "V": {"effective_coordination_number": 3.84, "oxygen_bond_angstrom": 1.718, "share_of_its_oxygens_on_Si": 0.2, "share_of_its_oxygens_on_Hf": 0.4}}, "Si_O_Si_bridges": 45, "oxygens_on_one_Si": 6, "O_O_bonds": 0}, "structure_from_the_learned_potentials": {"cell_angstrom": [10.5, 10.5, 29.0], "elements": "Si O Si O O Si Si O Si O O O O Si O Si O O O O Si O Si O O Si Si Si O O O O Si O O Si O O O Si O O O Si O Si O O O O O O O Si Si O O O O O O O Si Si Si O Si O O Si O O Hf Hf Hf Hf Hf O O O Hf Hf O Hf Hf O O O O O O Hf O O O O O O Hf Hf O Hf O O O O O O Hf O O O Hf O Hf O Hf Hf O O O O O Hf O Hf O O O O O Hf Hf O Hf Hf O O O O O O O O O O O O O Ca O V O V Ca V Ca O V O O O O O Ca O", "tags": "1111001010010000000001011110000101010010101000101011001100011111111100112221222221112211211212121111121211121212221211212212121212211221211121221111111111111111111111", "positions_angstrom": [[7.236, 4.786, 8.964], [2.471, 1.958, 11.725], [0.925, 2.514, 12.132], [0.346, 3.741, 11.243], [0.617, 8.298, 5.596], [5.634, 7.336, 8.276], [5.715, 4.404, 11.443], [6.863, 6.361, 8.726], [8.894, 8.817, 13.53], [8.092, 10.269, 7.672], [0.619, 5.64, 5.731], [4.905, 8.135, 9.505], [3.835, 1.949, 5.105], [0.667, 4.243, 6.561], [4.625, 6.351, 7.45], [8.202, 0.136, 6.077], [4.425, 3.103, 7.347], [7.179, 9.641, 5.265], [0.771, 4.534, 8.16], [8.822, 2.155, 8.306], [4.677, 1.736, 8.185], [6.035, 4.151, 9.838], [8.435, 2.931, 6.939], [2.269, 8.724, 9.565], [6.618, 5.698, 11.891], [2.984, 5.968, 11.432], [2.956, 1.057, 10.452], [1.352, 7.004, 6.191], [7.817, 1.752, 5.954], [5.42, 7.312, 5.104], [9.778, 3.491, 6.239], [10.319, 9.623, 10.208], [3.579, 0.453, 5.748], [7.616, 5.703, 14.392], [2.006, 3.444, 6.129], [3.654, 8.628, 10.412], [9.753, 10.49, 5.597], [1.272, 7.04, 7.825], [3.507, 7.552, 11.59], [5.799, 8.831, 5.67], [8.156, 9.551, 14.829], [2.869, 7.014, 5.643], [3.763, 10.21, 11.002], [7.788, 0.97, 8.72], [6.238, 1.427, 8.509], [0.658, 9.84, 6.093], [8.584, 4.553, 9.855], [2.009, 0.063, 5.538], [0.039, 6.15, 10.078], [0.725, 9.852, 7.702], [8.167, 0.626, 10.251], [8.898, 9.969, 12.428], [3.978, 0.544, 7.326], [3.627, 3.347, 5.951], [9.794, 4.945, 10.873], [1.696, 0.758, 9.54], [5.976, 8.555, 7.263], [4.214, 4.76, 5.352], [7.401, 4.099, 7.462], [1.889, 5.731, 12.532], [7.947, 7.709, 12.854], [4.025, 1.927, 9.652], [7.829, 6.105, 12.842], [1.201, 5.895, 8.981], [9.461, 0.166, 11.123], [4.192, 4.911, 11.579], [1.095, 9.781, 9.236], [9.214, 5.455, 12.294], [4.566, 9.791, 5.187], [4.319, 6.324, 5.847], [1.136, 2.741, 13.737], [2.559, 5.799, 9.835], [6.798, 4.385, 22.364], [9.385, 2.632, 23.463], [4.135, 9.634, 23.456], [2.32, 4.232, 18.362], [9.387, 9.632, 23.46], [8.238, 0.886, 23.888], [5.389, 6.133, 21.88], [2.667, 6.134, 22.075], [1.551, 4.385, 22.367], [5.172, 6.222, 19.778], [3.95, 4.554, 19.603], [10.268, 2.562, 19.812], [9.384, 6.131, 23.462], [5.429, 4.388, 23.839], [9.264, 7.869, 19.912], [1.278, 4.374, 20.179], [0.179, 7.887, 23.829], [1.103, 9.54, 18.076], [2.12, 4.081, 16.202], [1.552, 7.886, 22.359], [3.676, 2.622, 18.034], [8.237, 4.385, 23.891], [4.122, 6.723, 17.866], [0.178, 4.38, 23.837], [5.492, 8.534, 15.863], [1.268, 0.785, 20.128], [2.496, 7.98, 18.521], [2.486, 0.911, 18.401], [3.94, 0.956, 19.915], [6.8, 7.88, 22.361], [3.93, 7.904, 20.018], [2.664, 2.637, 22.079], [6.464, 0.945, 20.165], [6.582, 6.134, 18.373], [3.647, 9.688, 18.178], [0.14, 2.627, 21.881], [5.03, 2.708, 19.716], [7.919, 6.131, 22.069], [6.509, 7.853, 20.265], [5.386, 2.643, 21.88], [6.802, 0.885, 22.361], [2.664, 9.636, 22.068], [10.342, 9.644, 19.739], [5.428, 0.886, 23.828], [7.661, 0.874, 18.512], [5.049, 9.664, 19.765], [8.238, 7.878, 23.888], [9.262, 4.349, 20.12], [7.914, 2.637, 22.074], [2.988, 7.889, 23.886], [8.948, 9.715, 18.097], [4.135, 2.636, 23.465], [1.266, 7.926, 20.186], [1.549, 0.885, 22.361], [8.251, 7.521, 16.488], [2.988, 0.883, 23.887], [1.456, 6.15, 18.276], [0.137, 9.636, 21.875], [5.429, 7.885, 23.832], [7.779, 7.849, 18.535], [7.806, 4.349, 18.659], [2.988, 4.388, 23.896], [4.136, 6.136, 23.465], [10.449, 6.083, 19.746], [5.387, 9.631, 21.872], [6.486, 9.51, 18.397], [6.335, 2.751, 18.215], [6.45, 4.378, 20.257], [0.144, 6.13, 21.882], [9.177, 0.805, 20.041], [0.178, 0.88, 23.835], [7.911, 9.632, 22.079], [10.289, 8.326, 14.146], [2.677, 7.709, 15.996], [7.641, 4.439, 16.578], [10.038, 5.599, 15.589], [5.987, 3.131, 12.341], [10.096, 9.127, 16.264], [6.835, 0.735, 16.465], [4.307, 7.217, 16.184], [8.85, 2.562, 18.306], [2.222, 2.676, 15.224], [1.238, 6.51, 14.378], [8.472, 5.85, 15.946], [5.52, 3.586, 16.118], [9.104, 5.959, 18.222], [6.509, 9.958, 15.398], [1.986, 1.313, 16.193], [10.419, 1.319, 11.728], [1.129, 2.599, 18.343], [3.851, 2.609, 14.749], [4.656, 5.822, 15.401], [4.672, 1.605, 12.871], [5.738, 0.102, 14.125]]}, "structure_after_r2SCAN": {"cell_angstrom": [10.5, 10.5, 29.0], "elements": "Si O Si O O Si Si O Si O O O O Si O Si O O O O Si O Si O O Si Si Si O O O O Si O O Si O O O Si O O O Si O Si O O O O O O O Si Si O O O O O O O Si Si Si O Si O O Si O O Hf Hf Hf Hf Hf O O O Hf Hf O Hf Hf O O O O O O Hf O O O O O O Hf Hf O Hf O O O O O O Hf O O O Hf O Hf O Hf Hf O O O O O Hf O Hf O O O O O Hf Hf O Hf Hf O O O O O O O O O O O O O Ca O V O V Ca V Ca O V O O O O O Ca O", "tags": "1111001010010000000001011110000101010010101000101011001100011111111100112221222221112211211212121111121211121212221211212212121212211221211121221111111111111111111111", "positions_angstrom": [[7.181, 4.77, 8.955], [2.366, 1.919, 11.695], [0.802, 2.426, 12.068], [0.244, 3.674, 11.203], [0.617, 8.298, 5.596], [5.634, 7.336, 8.276], [5.583, 4.215, 11.342], [6.863, 6.361, 8.726], [8.551, 8.658, 13.425], [8.092, 10.269, 7.672], [0.619, 5.64, 5.731], [4.877, 8.133, 9.493], [3.835, 1.949, 5.105], [0.667, 4.243, 6.561], [4.625, 6.351, 7.45], [8.202, 0.136, 6.077], [4.425, 3.103, 7.347], [7.179, 9.641, 5.265], [0.771, 4.534, 8.16], [8.822, 2.155, 8.306], [4.677, 1.736, 8.185], [5.939, 4.085, 9.73], [8.435, 2.931, 6.939], [2.222, 8.692, 9.589], [6.579, 5.414, 11.808], [2.942, 5.935, 11.422], [2.897, 1.038, 10.418], [1.352, 7.004, 6.191], [7.817, 1.752, 5.954], [5.42, 7.312, 5.104], [9.778, 3.491, 6.239], [10.258, 9.546, 10.19], [3.579, 0.453, 5.748], [7.42, 5.615, 14.314], [2.006, 3.444, 6.129], [3.622, 8.596, 10.413], [9.753, 10.49, 5.597], [1.272, 7.04, 7.825], [3.499, 7.506, 11.582], [5.799, 8.831, 5.67], [7.675, 9.282, 14.69], [2.869, 7.014, 5.643], [3.702, 10.192, 10.991], [7.788, 0.97, 8.72], [6.238, 1.427, 8.509], [0.658, 9.84, 6.093], [8.509, 4.536, 9.871], [2.009, 0.063, 5.538], [-0.005, 6.118, 10.069], [0.725, 9.852, 7.702], [8.107, 0.568, 10.24], [8.774, 9.871, 12.412], [3.978, 0.544, 7.326], [3.627, 3.347, 5.951], [9.737, 4.92, 10.862], [1.628, 0.726, 9.533], [5.976, 8.555, 7.263], [4.214, 4.76, 5.352], [7.401, 4.099, 7.462], [1.802, 5.702, 12.474], [7.672, 7.582, 12.615], [3.97, 1.908, 9.63], [7.692, 5.976, 12.772], [1.176, 5.893, 8.979], [9.372, 0.058, 11.112], [4.11, 4.835, 11.552], [1.048, 9.741, 9.242], [9.176, 5.434, 12.31], [4.566, 9.791, 5.187], [4.319, 6.324, 5.847], [0.882, 2.617, 13.681], [2.533, 5.802, 9.821], [6.057, 4.056, 22.283], [8.644, 2.303, 23.382], [3.394, 9.305, 23.374], [1.669, 3.892, 18.304], [8.646, 9.302, 23.379], [7.497, 0.556, 23.807], [4.648, 5.804, 21.798], [1.926, 5.805, 21.994], [0.81, 4.056, 22.285], [4.517, 5.889, 19.683], [3.279, 4.238, 19.522], [9.59, 2.239, 19.718], [8.643, 5.802, 23.381], [4.688, 4.059, 23.758], [8.568, 7.532, 19.793], [0.573, 4.03, 20.096], [-0.563, 7.558, 23.748], [0.456, 9.211, 18.016], [1.731, 3.762, 16.166], [0.81, 7.556, 22.278], [3.011, 2.264, 18.026], [7.496, 4.056, 23.809], [3.502, 6.433, 17.79], [-0.563, 4.051, 23.755], [5.029, 8.149, 15.853], [0.556, 0.463, 20.051], [1.841, 7.641, 18.474], [1.827, 0.572, 18.352], [3.243, 0.606, 19.87], [6.059, 7.551, 22.279], [3.233, 7.559, 19.962], [1.923, 2.308, 21.998], [5.759, 0.642, 20.076], [5.952, 5.813, 18.271], [2.989, 9.346, 18.107], [-0.601, 2.298, 21.799], [4.363, 2.368, 19.636], [7.178, 5.802, 21.988], [5.804, 7.531, 20.171], [4.644, 2.314, 21.798], [6.06, 0.556, 22.28], [1.923, 9.306, 21.986], [9.649, 9.325, 19.661], [4.686, 0.557, 23.746], [6.994, 0.56, 18.438], [4.36, 9.329, 19.692], [7.497, 7.548, 23.807], [8.566, 4.026, 20.037], [7.172, 2.307, 21.993], [2.247, 7.559, 23.805], [8.294, 9.429, 18.019], [3.394, 2.307, 23.384], [0.559, 7.596, 20.105], [0.808, 0.555, 22.28], [7.786, 7.264, 16.46], [2.247, 0.554, 23.805], [0.825, 5.816, 18.215], [-0.604, 9.307, 21.794], [4.688, 7.556, 23.75], [7.098, 7.568, 18.431], [7.154, 4.019, 18.558], [2.246, 4.059, 23.815], [3.395, 5.806, 23.384], [9.782, 5.752, 19.656], [4.646, 9.301, 21.791], [5.826, 9.213, 18.34], [5.678, 2.44, 18.111], [5.762, 4.053, 20.158], [-0.598, 5.801, 21.801], [8.47, 0.488, 19.972], [-0.563, 0.551, 23.753], [7.17, 9.303, 21.997], [9.873, 8.092, 14.123], [2.155, 7.369, 15.804], [7.113, 4.174, 16.448], [9.669, 5.319, 15.672], [5.765, 2.875, 12.159], [9.523, 8.894, 16.209], [6.244, 0.363, 16.338], [3.751, 6.885, 16.102], [8.195, 2.233, 18.208], [1.851, 2.364, 15.198], [0.724, 6.227, 14.214], [8.088, 5.581, 15.976], [4.984, 3.385, 16.068], [8.497, 5.581, 18.1], [6.0, 9.562, 15.291], [1.465, 0.994, 16.099], [10.324, 1.216, 11.686], [0.462, 2.264, 18.241], [3.489, 2.24, 14.746], [4.153, 5.486, 15.352], [4.479, 1.383, 12.878], [5.189, -0.395, 13.997]]}, "run_times": ["melt and quench of 2 cells with the learned potential PET-MAD, 64 runs (166 atoms): 2,355 to 5,177 s each on 4 vCPUs (AMD EPYC, Intel Xeon).", "r²SCAN relaxation, 128 runs (166 atoms): 123 to 894 s each on 16 vCPUs (AMD EPYC, Intel Xeon).", "HSE06 single point, 4 runs (166 atoms): 862 to 1,132 s each on 16 vCPUs (Intel Xeon)."]}